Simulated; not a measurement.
{"formula": "SnGe2Si", "space_group": "I-42d", "property": "Seebeck coefficient against doping and temperature", "of": {"carriers": "electrons"}, "method": {"name": "Boltzmann equation at a constant relaxation time, on r²SCAN's bands with spin–orbit coupling", "program": "The DFT code and BoltzTraP2 26.3.1", "known_error": "In our tests on 18 doped crystals with gaps under 1 eV in r²SCAN, it missed 76 measured coefficients by 24 μV/K in the median, and nine in ten by under 100."}, "notes": ["BoltzTraP2 interpolated the bands from 493 k-points that symmetry leaves distinct, and misses further points near the edges by about 2 meV.", "Each mass is that of one parabolic band with as many electrons and the same conductivity or Seebeck coefficient. Those are of the electrons alone, and count the undoped crystal's own among them.", "The values without an axis are for grains of all orientations side by side.", "While one sign of carrier conducts, the coefficient depends on how the relaxation time changes with energy, and not on its length. The second set of values has scattering in proportion to the density of states, which in doped crystals missed measurements by more, nearly always falling short, and sometimes had the wrong sign.", "Doping only moves the Fermi level in the static crystal's bands, which is crude at 10²¹ per cm³. Phonon drag and polarons are left out, and whether the crystal can be so doped or so heated isn't calculated."], "caution": "Some of these results are doubtful; see the notes after them.", "structure": {"cell": {"a": 5.837, "c": 11.575}, "sites": [["Sn", "4a", 0, 0, 0], ["Ge", "8d", 0.2837, 0.25, 0.125], ["Si", "4b", 0, 0, 0.5]], "relaxed_in": "r²SCAN", "starting_structure": "a calculated one from the Alexandria database"}, "values": {"net_doping_per_cm3": [1e+18, 1e+19, 1e+20, 1e+21], "seebeck_coefficient_microvolt_per_K": {"300 K": [-467, -275, -115, -39], "600 K": [-563, -381, -199, -78], "900 K": [-262, -424, -260, -112]}, "seebeck_coefficient_with_scattering_by_density_of_states_microvolt_per_K": {"300 K": [-393, -206, -65, -14], "600 K": [-469, -303, -126, -30], "900 K": [-50, -318, -176, -50]}, "seebeck_coefficient_by_axis_microvolt_per_K": {"a": {"300 K": [-471, -278, -116, -38], "600 K": [-565, -382, -199, -77], "900 K": [-287, -425, -258, -111]}, "c": {"300 K": [-458, -267, -112, -41], "600 K": [-557, -380, -201, -81], "900 K": [-199, -419, -263, -114]}}, "conductivity_over_relaxation_time_1e18_per_ohm_m_s": {"300 K": [0.18, 1.7, 16, 110], "600 K": [0.15, 1.5, 14, 110], "900 K": [0.44, 1.4, 13, 100]}, "conductivity_over_relaxation_time_by_axis_1e18_per_ohm_m_s": {"a": {"300 K": [0.19, 1.9, 17, 120], "600 K": [0.17, 1.7, 16, 120], "900 K": [0.47, 1.5, 14, 110]}, "c": {"300 K": [0.15, 1.4, 12, 90], "600 K": [0.12, 1.2, 11, 87], "900 K": [0.38, 1.1, 10, 84]}}, "undoped_seebeck_coefficient_microvolt_per_K": {"300 K": -366, "600 K": -212, "900 K": -153}, "undoped_seebeck_coefficient_with_scattering_by_density_of_states_microvolt_per_K": {"300 K": 164, "600 K": 74, "900 K": 51}, "undoped_seebeck_coefficient_by_axis_microvolt_per_K": {"a": {"300 K": -425, "600 K": -253, "900 K": -184}, "c": {"300 K": -229, "600 K": -116, "900 K": -80}}, "undoped_conductivity_over_relaxation_time_1e18_per_ohm_m_s": {"300 K": 3.2e-05, "600 K": 0.03, "900 K": 0.4}, "undoped_conductivity_over_relaxation_time_by_axis_1e18_per_ohm_m_s": {"a": {"300 K": 3.3e-05, "600 K": 0.032, "900 K": 0.42}, "c": {"300 K": 2.9e-05, "600 K": 0.027, "900 K": 0.36}}, "undoped_carriers_of_each_sign_per_cm3": {"300 K": 120000000000000.0, "600 K": 1.3e+17, "900 K": 1.9e+18}, "fermi_level_above_the_conduction_band_bottom_eV": {"300 K": [-0.07, -0.01, 0.08, 0.3], "600 K": [-0.21, -0.09, 0.05, 0.29], "900 K": [-0.31, -0.2, -0.01, 0.27]}, "conductivity_mass_in_electron_masses": {"300 K": [0.16, 0.16, 0.18, 0.26], "600 K": [0.19, 0.19, 0.2, 0.27], "900 K": [0.21, 0.21, 0.22, 0.28]}, "seebeck_mass_in_electron_masses": {"300 K": [0.82, 0.83, 0.92, 1.3], "600 K": [0.96, 0.97, 1.0, 1.3], "900 K": [1.1, 1.1, 1.1, 1.4]}, "highest_power_factor_over_relaxation_time_1e10_W_per_m_K2_s": {"300 K": 21, "600 K": 68, "900 K": 130}, "doping_at_that_power_factor_per_cm3": {"300 K": 4e+20, "600 K": 5e+20, "900 K": 8e+20}, "seebeck_coefficient_at_that_power_factor_microvolt_per_K": {"300 K": -66, "600 K": -110, "900 K": -123}, "with_a_coefficient_of_at_least_100_microvolt_per_K": {"highest_power_factor_over_relaxation_time_1e10_W_per_m_K2_s": {"300 K": 20}, "doping_at_that_power_factor_per_cm3": {"300 K": 9e+19}, "seebeck_coefficient_at_that_power_factor_microvolt_per_K": {"300 K": -119}}, "gap_of_these_bands_eV": 0.59}, "ground_state": {"method": "r²SCAN", "program": "dft", "energy_above_hull_meV_per_atom": 38, "magnetic_order": "none"}, "notes_on_the_results": {"notes": ["The undoped crystal's own electrons and holes change the coefficient by 10 μV/K or more up to 10¹⁸ per cm³ at 600 K and up to 10¹⁹ at 900 K, and the second set's often at heavier doping and lower temperature too. Those values hang on the gap, and on giving electrons and holes the same relaxation time. r²SCAN usually makes a gap too narrow. HSE06 gives these bands a gap of 0.92 eV.", "The bands have a gap of 0.59 eV, against a gap of 0.67 eV without spin–orbit coupling.", "Within 0.3 eV of their bottom, the conduction bands have minima at the zone-boundary point k = (0.5, 0.5, 0) (2 valleys, shared by 2 bands), at a point near k = (0, 0, 0.39) (2 valleys, 0.02 eV higher) and at a point near k = (0.17, 0, 1) (4 valleys, 0.15 eV higher). Here k is in the reciprocal axes of the conventional cell. Valleys with a barrier of under 15 meV between them count as one.", "The undoped values hang on the gap, and the coefficient above all on the assumption that electrons and holes have the same relaxation time. At 300, 600 and 900 K the two sets disagree even in its sign, so the bands alone don't settle it. At 300 K they hold only for a perfect crystal, since a real one's defects can outnumber so few carriers. At 300 K the coefficient can be tens of μV/K off, since the sums count no state over 18 kT from the Fermi level.", "The highest power factor is sought among the dopings of 10¹⁷ to 10²¹ per cm³ that give the coefficient the carriers' own sign, and leave the Fermi level within 0.5 eV of the gap. At 300 K its coefficient is under 100 μV/K in size, so the carriers' own conduction of heat would leave a poor thermoelectric.", "The remaining notes are on the crystal's structure and ground state.", "At its size, the gap in r²SCAN is typically 20 to 40% too narrow, by our tests, and can be under half the real one."]}, "run_times": {"this_property": ["r²SCAN+SOC single point with band energies, 4 runs (8 atoms, 5×5×5 k-mesh): from 11 s (bands at 27 k-points) to 47 s (bands at 221 k-points) on 16 vCPUs (AMD EPYC), summing to 2.0 min.", "BoltzTraP2, band interpolation and Boltzmann transport (8 atoms, 18 bands, 493 irreducible k-points): 16 s on 4 vCPUs (AMD EPYC).", "BoltzTraP2, band interpolation and search for valleys (8 atoms, 18 bands, 493 irreducible k-points): 17 s on 4 vCPUs (AMD EPYC).", "Together these used 34 vCPU-minutes."]}}